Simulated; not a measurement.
{"formula": "SrLaSbTe", "space_group": "R3m", "property": "dielectric response", "method": {"name": "r²SCAN perturbation theory for the field, and r²SCAN+rVV10 finite displacements for the vibrations, at 0 K", "program": "dft", "known_error": "In our tests against measurements, in r²SCAN, electronic permittivities of main-group and closed-shell compounds were typically 4% too high (65 crystals), and static ones under 20 were 4% off (85, mostly measured at room temperature)."}, "notes": ["In our tests on crystals that have gaps under 1.5 eV and no Pb or Bi, the electronic permittivity was up to 40% off.", "The indices and the reflectance, at normal incidence, hold well below the gap and above the vibrations, and the polarisability is by Clausius and Mossotti's relation. A single permittivity is a mean over directions, and the single index and the reflectance follow from the mean electronic permittivity. The principal indices are listed lowest first, and the birefringence is their spread.", "Tensors have x along a and y in the plane of a and b, and a Born tensor is that of the atom at its site's listed position, with a row for each direction of the field.", "The listed frequencies are harmonic, at Γ and transverse, with each degenerate set given once. Stability away from Γ wasn't calculated.", "The static permittivity is for a cell that keeps its shape, so it leaves out any part from a piezoelectric strain.", "The values leave out spin–orbit coupling.", "The remaining notes are on the crystal's structure and ground state.", "Without spin–orbit coupling, a narrow gap in r²SCAN+rVV10 of a compound of Sb, Te, Hg or Tl can be too wide as well as too narrow.", "With spin–orbit coupling a gap in r²SCAN+rVV10 is usually too narrow, so it needn't be nearer the real one than the gap without."], "caution": "Some of these results are doubtful; see the notes after them.", "structure": {"cell": {"a": 4.674, "c": 22.954}, "sites": [["Sr", "3a", 0, 0, 0], ["La", "3a", 0, 0, 0.4928], ["Sb", "3a", 0, 0, 0.7514], ["Te", "3a", 0, 0, 0.2448]], "relaxed_in": "r²SCAN+rVV10", "starting_structure": "a calculated one from the Alexandria database"}, "values": {"static_permittivity": 17.5, "electronic_permittivity": 9.04, "ionic_permittivity": 8.45, "refractive_index": 3.01, "principal_refractive_indices": [2.862, 3.076, 3.076], "birefringence": 0.214, "reflectance_below_the_gap": 0.251, "electronic_polarisability_Å3_per_formula_unit": 25.2, "static_permittivity_tensor": [[18.9, 0, 0], [0, 18.9, 0], [0, 0, 14.7]], "electronic_permittivity_tensor": [[9.46, 0, 0], [0, 9.46, 0], [0, 0, 8.19]], "born_charges_e": [{"site": "Sr", "mean": 2.51, "tensor": [[2.26, 0, 0], [0, 2.26, 0], [0, 0, 3.0]]}, {"site": "La", "mean": 3.86, "tensor": [[4.41, 0, 0], [0, 4.41, 0], [0, 0, 2.75]]}, {"site": "Sb", "mean": -3.54, "tensor": [[-3.84, 0, 0], [0, -3.84, 0], [0, 0, -2.94]]}, {"site": "Te", "mean": -2.83, "tensor": [[-2.84, 0, 0], [0, -2.84, 0], [0, 0, -2.81]]}], "infrared_active_frequencies_cm-1": [88, 98, 112, 124, 130, 146], "permittivity_that_each_adds": [1.29, 0.01, 0.84, 4.99, 1.33, 0.0], "other_optical_frequencies_cm-1": [], "highest_polar_longitudinal_frequency_cm-1": 169}, "ground_state": {"method": "r²SCAN+rVV10", "program": "dft", "energy_above_hull_meV_per_atom": 66, "magnetic_order": "none"}, "notes_on_the_results": {"notes": ["The least direct gap is only 1.20 eV in r²SCAN+rVV10, whose gaps are usually too narrow, so the electronic permittivity and the figures that grow with it may be too large. In our tests r²SCAN's ε∞ was 7% above measurement in GaAs, but 29% in Cu₂O, whose band edge has d states.", "Of the 8.45 that the ions add to the mean permittivity, 4.99 comes from the vibration at 124 cm⁻¹ (kinetic energy 51% Sb, 26% Sr and 19% La), 1.33 from that at 130 cm⁻¹ (63% Sb and 29% Sr) and 1.29 from that at 88 cm⁻¹ (42% Te, 38% La and 11% Sr). The polar vibrations' mean frequency, weighted by what each adds and taken over inverse squares, is 115 cm⁻¹.", "The lowest optical vibration's kinetic energy is 42% Te, 38% La and 11% Sr, and the highest one's 54% La and 43% Sr."]}, "run_times": {"this_property": ["r²SCAN+rVV10 finite-difference Γ-point phonons with their ground state (4 atoms, 196 k-points): 24 s on 16 vCPUs (AMD EPYC).", "r²SCAN DFPT permittivity and Born charges with their ground state (4 atoms, 196 k-points, further k-points of its own for the field's response): 37 s on 4 vCPUs (AMD EPYC).", "Together these used 8.9 vCPU-minutes."]}}